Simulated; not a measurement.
{"material": "amorphous Zr₀.₈Ca₀.₂O₁.₈ on 4H-SiC", "family": "amorphous insulators on GaN and silicon carbide", "design": {"channel": "4H-SiC", "host": "Zr", "guest": "Ca", "share": 0.2, "nitrogen": 0}, "what": "one cell of amorphous Zr₀.₈Ca₀.₂O₁.₈", "formula": "Ca7Zr28O63", "method": "Quenched from the melt with the learned potential PET-MAD, which also gave the vibrations, and relaxed with its cell in r²SCAN (our DFT code). The gap with vibrations is from one snapshot, so its difference from the gap at rest is noisy. A gap is at Γ. It passes over one filled level for every 20 anions, and up to as many empty ones that are spread over fewer than ten atoms. The optical permittivity is from r²SCAN in VASP.", "check_against_measurements": {"summary": "Barriers for holes were compared with 18 photoemission values from three groups, mostly of simple oxides on GaN. A change of insulator within one group's values was 0.63 eV off, against 1.03 eV for predicting no change, but among the metal oxides alone it was hardly better than predicting no change. Barriers for electrons failed the same check (1.6 eV off, no better than no change), and oxynitrides, the interface's own dipole and the other properties are unchecked.", "properties": {"barrier for holes": {"bar": "missed, with an error in a change of 0.63 eV, where 0.5 was allowed and predicting no change gives 1.03", "least_change_taken_as_resolved": "0.65 eV"}}, "failed": {"barrier for electrons": "an error in a change of 1.63 eV, against a bar of 0.50 and 1.60 for predicting no change"}}, "known_limit": "Against 12 measured cases on GaN and SiC, ten of this method's conduction edges were within about 0.8 eV, as often high as low. MgO's was about 3 eV too low, and that of an oxide of Al and Ti 1.5 eV too high. So a change in the barrier for electrons between insulators was no better than predicting none.", "caveats": ["By our own rule, a cell is partly crystallised if its cations' strongest Bragg peak is over half a perfect crystal's. Glassy ones have 0.15 to 0.4 of it, and some lie between.", "The hybrid's gaps of these glasses can miss those of real films by about 2 eV either way. Silica's is 9.9 eV against a measured 8.9 (Afanas'ev and Stesmans, 2000), and MgO's barriers on GaN are 2.3 eV for holes and 0.1 for electrons, against a measured 1.2 and 2.8 (Supardan and colleagues, 2019)."], "quench_ps": 13.8, "partly_crystallised": false, "density_g_cm3": 4.872, "optical_permittivity_zz": 4.222, "gap_ev": {"r2scan": 4.484, "hse06": 5.564, "dielectric_dependent_pbe0": 6.205, "dielectric_dependent_pbe0_with_vibrations": 6.017}, "cations": {"Ca": {"anions_around": 6.857, "median_bond_angstrom": 2.417}, "Zr": {"anions_around": 6.429, "median_bond_angstrom": 2.127}}, "largest_force_left_ev_angstrom": 0.048, "structure_from_learned_potential": {"lattice_angstrom": [[10.935, 0.0, 0.0], [0.0, 10.935, 0.0], [0.0, 0.0, 10.935]], "sites_fractional": [["Ca", 0.13, 0.8702, 0.2588], ["O", 0.6262, 0.6827, 0.6144], ["O", 0.1574, 0.2153, 0.8678], ["O", 0.5069, 0.2008, 0.7369], ["Zr", 0.6705, 0.9876, 0.3916], ["Zr", 0.2504, 0.4745, 0.5642], ["Zr", 0.1639, 0.1537, 0.3914], ["Zr", 0.6372, 0.2787, 0.0698], ["O", 0.8435, 0.0281, 0.9289], ["O", 0.634, 0.7532, 0.1119], ["O", 0.9671, 0.7799, 0.9042], ["Zr", 0.2587, 0.8312, 0.512], ["O", 0.0473, 0.2592, 0.2884], ["O", 0.4176, 0.9017, 0.081], ["O", 0.9544, 0.2113, 0.7784], ["Zr", 0.5423, 0.5572, 0.494], ["Zr", 0.8743, 0.1486, 0.2804], ["O", 0.2907, 0.4161, 0.1933], ["Ca", 0.7989, 0.7399, 0.2609], ["Zr", 0.7532, 0.785, 0.6794], ["O", 0.3661, 0.5097, 0.4031], ["O", 0.9204, 0.9843, 0.6876], ["O", 0.7939, 0.9685, 0.2546], ["O", 0.0899, 0.5864, 0.1706], ["Zr", 0.3005, 0.9397, 0.9299], ["Ca", 0.9408, 0.2992, 0.5762], ["O", 0.6704, 0.1628, 0.3075], ["O", 0.749, 0.2429, 0.654], ["Zr", 0.4465, 0.0729, 0.1586], ["Ca", 0.4537, 0.7161, 0.7573], ["Ca", 0.1825, 0.2506, 0.0958], ["O", 0.4715, 0.9256, 0.8405], ["O", 0.2766, 0.3953, 0.9498], ["O", 0.6994, 0.7497, 0.8548], ["Zr", 0.6382, 0.3545, 0.7682], ["Zr", 0.9986, 0.6283, 0.5072], ["O", 0.3426, 0.124, 0.9991], ["Zr", 0.6735, 0.2626, 0.4726], ["O", 0.2915, 0.7507, 0.3379], ["O", 0.1809, 0.6708, 0.6056], ["Zr", 0.1064, 0.0878, 0.7329], ["O", 0.5144, 0.9452, 0.292], ["O", 0.1261, 0.906, 0.6279], ["O", 0.3019, 0.072, 0.7481], ["O", 0.575, 0.6836, 0.355], ["Zr", 0.3545, 0.2422, 0.8446], ["Zr", 0.9135, 0.231, 0.9732], ["O", 0.1073, 0.9538, 0.8584], ["O", 0.5986, 0.0961, 0.0626], ["O", 0.6689, 0.9618, 0.7156], ["O", 0.5723, 0.0957, 0.5181], ["O", 0.2353, 0.9817, 0.4158], ["Zr", 0.4204, 0.478, 0.039], ["O", 0.2702, 0.2991, 0.4654], ["Zr", 0.3915, 0.3318, 0.3233], ["Zr", 0.9568, 0.9522, 0.5037], ["O", 0.8716, 0.5899, 0.3903], ["O", 0.602, 0.4678, 0.0966], ["O", 0.1258, 0.5202, 0.4151], ["O", 0.2745, 0.3663, 0.7174], ["O", 0.7847, 0.8619, 0.4943], ["O", 0.9658, 0.7996, 0.1358], ["O", 0.1725, 0.9304, 0.0728], ["O", 0.4151, 0.8678, 0.5938], ["O", 0.9966, 0.118, 0.0907], ["Zr", 0.6745, 0.6067, 0.9779], ["O", 0.4782, 0.2713, 0.1635], ["Zr", 0.2405, 0.5801, 0.2735], ["Ca", 0.6369, 0.9153, 0.9692], ["O", 0.0175, 0.0306, 0.3402], ["Zr", 0.9931, 0.6376, 0.0256], ["O", 0.816, 0.2774, 0.1321], ["Zr", 0.9942, 0.9365, 0.0141], ["O", 0.2671, 0.7791, 0.839], ["O", 0.4071, 0.5629, 0.6194], ["O", 0.8282, 0.0946, 0.4674], ["Zr", 0.7937, 0.0925, 0.7589], ["O", 0.4919, 0.5973, 0.9224], ["O", 0.5569, 0.382, 0.3874], ["Zr", 0.0986, 0.7665, 0.7675], ["O", 0.3777, 0.6315, 0.1459], ["O", 0.6307, 0.4243, 0.5958], ["O", 0.0125, 0.3843, 0.9866], ["O", 0.7293, 0.4856, 0.8502], ["O", 0.063, 0.4526, 0.646], ["O", 0.5096, 0.3375, 0.9209], ["O", 0.304, 0.1631, 0.2619], ["Ca", 0.9294, 0.4429, 0.2557], ["O", 0.0724, 0.1404, 0.557], ["O", 0.9271, 0.7133, 0.6607], ["Zr", 0.4835, 0.0213, 0.6786], ["O", 0.833, 0.3176, 0.3977], ["O", 0.0973, 0.5896, 0.8677], ["Zr", 0.4843, 0.7681, 0.2187], ["O", 0.7347, 0.2386, 0.8975], ["O", 0.0359, 0.7923, 0.4286], ["Zr", 0.1197, 0.41, 0.8274], ["O", 0.8347, 0.5822, 0.0872]]}, "structure_after_r2scan": {"lattice_angstrom": [[11.087, -0.015, 0.043], [-0.015, 10.884, 0.078], [0.043, 0.078, 10.855]], "sites_fractional": [["Ca", 0.1294, 0.8683, 0.2588], ["O", 0.6288, 0.6832, 0.6133], ["O", 0.1606, 0.2274, 0.8529], ["O", 0.5059, 0.2014, 0.7342], ["Zr", 0.6724, 0.9911, 0.384], ["Zr", 0.2529, 0.4814, 0.5645], ["Zr", 0.1611, 0.1536, 0.3917], ["Zr", 0.6452, 0.2679, 0.0901], ["O", 0.8328, 0.0194, 0.9345], ["O", 0.6319, 0.7515, 0.111], ["O", 0.9635, 0.7816, 0.9044], ["Zr", 0.2593, 0.8308, 0.5135], ["O", 0.0495, 0.2601, 0.2845], ["O", 0.4076, 0.8988, 0.0837], ["O", 0.9525, 0.1909, 0.7792], ["Zr", 0.5425, 0.5598, 0.4966], ["Zr", 0.8782, 0.1522, 0.2801], ["O", 0.2923, 0.4121, 0.1982], ["Ca", 0.7953, 0.7385, 0.2629], ["Zr", 0.7558, 0.786, 0.6779], ["O", 0.3664, 0.5055, 0.4042], ["O", 0.9002, 0.9593, 0.6847], ["O", 0.7936, 0.9779, 0.2452], ["O", 0.0943, 0.588, 0.1706], ["Zr", 0.2959, 0.9386, 0.929], ["Ca", 0.9396, 0.3021, 0.5866], ["O", 0.6753, 0.1758, 0.2955], ["O", 0.7495, 0.2388, 0.6584], ["Zr", 0.4369, 0.072, 0.1565], ["Ca", 0.4572, 0.7187, 0.7622], ["Ca", 0.1809, 0.2536, 0.0971], ["O", 0.4685, 0.9268, 0.8425], ["O", 0.2831, 0.3951, 0.9562], ["O", 0.6991, 0.7497, 0.8534], ["Zr", 0.6396, 0.35, 0.7748], ["Zr", 0.9999, 0.6285, 0.5066], ["O", 0.3338, 0.1239, 0.9985], ["Zr", 0.6757, 0.2654, 0.4735], ["O", 0.2916, 0.7498, 0.339], ["O", 0.1752, 0.6719, 0.6055], ["Zr", 0.1151, 0.0905, 0.7292], ["O", 0.5173, 0.9475, 0.2876], ["O", 0.1234, 0.9096, 0.6259], ["O", 0.3033, 0.0741, 0.7468], ["O", 0.5751, 0.6839, 0.3549], ["Zr", 0.3576, 0.2449, 0.8429], ["Zr", 0.9154, 0.2355, 0.9683], ["O", 0.1011, 0.9596, 0.8564], ["O", 0.5888, 0.0936, 0.0616], ["O", 0.6623, 0.9613, 0.7127], ["O", 0.5736, 0.0996, 0.5095], ["O", 0.2324, 0.9815, 0.4154], ["Zr", 0.4299, 0.4664, 0.0466], ["O", 0.2656, 0.2949, 0.4711], ["Zr", 0.3913, 0.3278, 0.3308], ["Zr", 0.9526, 0.9511, 0.5019], ["O", 0.8744, 0.5895, 0.3907], ["O", 0.6124, 0.4584, 0.0966], ["O", 0.1276, 0.5212, 0.416], ["O", 0.2925, 0.3836, 0.7208], ["O", 0.7817, 0.8599, 0.4824], ["O", 0.9622, 0.799, 0.1392], ["O", 0.1668, 0.9205, 0.0686], ["O", 0.4119, 0.8737, 0.5928], ["O", 0.0026, 0.1202, 0.079], ["Zr", 0.6778, 0.6026, 0.9771], ["O", 0.4759, 0.272, 0.1667], ["Zr", 0.2439, 0.5783, 0.2714], ["Ca", 0.6347, 0.9143, 0.9699], ["O", 0.0171, 0.0302, 0.3367], ["Zr", 0.9936, 0.6395, 0.028], ["O", 0.827, 0.28, 0.1342], ["Zr", 0.9877, 0.9365, 0.015], ["O", 0.2638, 0.7861, 0.8295], ["O", 0.4027, 0.5848, 0.6116], ["O", 0.8241, 0.0936, 0.4627], ["Zr", 0.7933, 0.0829, 0.7626], ["O", 0.4972, 0.5911, 0.9265], ["O", 0.5558, 0.3814, 0.3888], ["Zr", 0.0931, 0.7712, 0.7663], ["O", 0.3853, 0.6252, 0.1489], ["O", 0.6253, 0.4208, 0.6001], ["O", 0.0152, 0.3881, 0.9792], ["O", 0.731, 0.4864, 0.846], ["O", 0.0711, 0.4477, 0.6524], ["O", 0.5109, 0.3312, 0.9237], ["O", 0.2999, 0.1622, 0.2619], ["Ca", 0.9326, 0.4435, 0.2581], ["O", 0.0603, 0.1372, 0.5552], ["O", 0.9255, 0.7063, 0.6612], ["Zr", 0.485, 0.0227, 0.6771], ["O", 0.8373, 0.3195, 0.4037], ["O", 0.1023, 0.5996, 0.8722], ["Zr", 0.484, 0.7677, 0.2179], ["O", 0.7369, 0.2383, 0.9061], ["O", 0.0335, 0.7938, 0.4293], ["Zr", 0.1358, 0.4226, 0.8319], ["O", 0.8359, 0.5824, 0.0875]]}, "run_times": ["r²SCAN and HSE06 on the channel's crystal in our DFT code (8 atoms): 8 s on 16 vCPUs (Intel Xeon).", "melt, quench and vibrations of the glass with PET-MAD, 6 runs (98 atoms): 1,842 to 2,009 s each on 4 vCPUs (AMD EPYC).", "r²SCAN relaxation of the glass in our DFT code, 6 runs (98 atoms): 168 to 707 s each on 16 vCPUs (AMD EPYC, Intel Xeon).", "levels of the glass in our DFT code, once with HSE06 and twice with dielectric-dependent PBE0, 6 runs (98 atoms): 200 to 255 s each on 16 vCPUs (AMD EPYC).", "melt and quench of the insulator on the channel with PET-MAD, 10 runs (278 atoms): 494 to 1,716 s each on 16 vCPUs (AMD EPYC, Intel Xeon).", "r²SCAN relaxation of the stack in our DFT code, 10 runs (374 atoms): 199 to 509 s each on 16 vCPUs (Intel Xeon)."]}